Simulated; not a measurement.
{"formula": "Sr2Pt4InGe3", "space_group": "P-4m2", "property": "optical response and colour of a metal", "method": {"name": "r²SCAN", "program": "dft", "known_error": "In our tests on 21 metals, its reflectance near 633 nm missed the measured one by 4 percentage points in the median, but by 19 to 28 in copper, TiN and AuAl₂, and in an earlier test by 38 in VN."}, "notes": ["The spectrum is that of independent particles, without local fields or spin–orbit coupling. The free electrons' damping isn't calculated, but taken as 0.1 eV. The transitions between bands are smeared by 0.1 eV, and their lifetimes, which would smooth peaks and dips, are left out.", "A reflectance is a flat surface's at normal incidence, and the colour is that of its mirror reflection in daylight. They and ε are means over polarisations. The film is free-standing and has that mean ε, and the sunlight is AM1.5G. The sphere is far smaller than the wavelength, and a value for a range is a mean over photon energy.", "The lowest plasmon is taken as the first energy at which ε₁ rises through zero with an ε₂ under 2, or under 5 if that zero is sharp. The strongest peak of energy loss can lie far higher. Over 8 eV ε₁ often grazes zero, so the plasmon can be many eV wide, and another zero could have counted. Its energy hasn't been tested against measurement."], "structure": {"cell": {"a": 4.437, "c": 10.396}, "sites": [["Sr", "2g", 0, 0.5, 0.2442], ["Pt", "1a", 0, 0, 0], ["Pt", "1b", 0.5, 0.5, 0], ["Pt", "2g", 0, 0.5, 0.6417], ["In", "1c", 0.5, 0.5, 0.5], ["Ge", "1d", 0, 0, 0.5], ["Ge", "2g", 0, 0.5, 0.8797]], "relaxed_in": "r²SCAN", "starting_structure": "a calculated one from the Alexandria database"}, "values": {"unscreened_plasma_energy_of_free_electrons_eV": 4.51, "least_unscreened_plasma_energy_over_polarisations_eV": 3.28, "polarisation_of_plasmon_and_onset": "across c", "lowest_plasmon_eV": 13.44, "interband_onset_eV": null, "reflectance_percent": {"450 nm": 51, "550 nm": 61, "633 nm": 62, "650 nm": 61}, "permittivity_at_633_nm": {"ε1": -8.1, "ε2": 16}, "interband_ε2": {"0.5 eV": 74, "0.75 eV": 48, "1 eV": 39, "1.25 eV": 23, "1.5 eV": 17, "2 eV": 15, "3 eV": 6.7, "5 eV": 5.8}, "plasmonic_quality_−ε1/ε2_at_633_nm": 0.51, "colour_CIELAB": {"L*": 82, "a*": -2, "b*": 10, "C*": 10}, "sunlight_absorbed_by_an_opaque_piece_percent": 36, "daylight_through_a_10_nm_film_percent": 35, "width_of_hyperbolic_range_eV": 0.0, "absorption_of_a_small_sphere_in_water_um2_per_um3": {"400 to 700 nm": 28, "700 to 1350 nm": 6.0}, "mean_interband_ε2_from_800_to_2500_nm": 38}, "ground_state": {"method": "r²SCAN", "program": "dft", "energy_above_hull_meV_per_atom": 28, "magnetic_order": "none"}, "notes_on_the_results": {"notes": ["The free electrons' plasma energy is 4.51 eV (5.0 across c and 3.3 along c). The plasmon is given for light polarised across c, where the crystal conducts best. That polarisation's ε₁ first rises through zero at 3.76 eV, but with an ε₂ of 6.1 that is too damped to count as a plasmon. The lowest zero that is sharp, or has little loss, is the plasmon at 13.44 eV.", "For light polarised across c, the ε₂ of the transitions between bands is already over 1 at 0.3 eV, the lowest energy that is looked at, so no onset is given. A clear window, in which it stays under 1 just above the plasmon, is looked for only where the plasmon lies under 5 eV.", "At 633 nm, by axis, ε is −5.0 + 16i across c and −14 + 16i along c. Depending on the polarisation, it reflects 57% across c and 71% along c, a contrast of 14 points.", "Between 0.5 and 5 eV, a small sphere of it in water absorbs with its most prominent peak at 2.86 eV, where its cross-section for each volume is 51 μm² per μm³ and ε is −2.9 + 3.5i for the polarisation that absorbs most. The sphere's plasmon needs ε₁ near −3.5 and a small ε₂.", "From 3.18 eV to 3.76 eV, ε₁ is negative for one polarisation and positive for another, and that is the widest of several such stretches. But to count as hyperbolic it has to be larger in size than ε₂ in both, and no such range is 0.05 eV wide. Within that stretch it comes nearest at 3.40 eV, where ε is −1.2 + 7.4i across c and 0.68 + 4.3i along c."]}, "run_times": {"this_property": ["r²SCAN single point with independent-particle optics (10 atoms, 294 k-points, 147-point k-mesh for the optics, 167 bands, k·p interpolation between the k-points): 99 s on 4 vCPUs (AMD EPYC)."]}}